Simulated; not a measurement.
{"formula": "MgSb2F8", "space_group": "C2/m", "property": "phonon spectrum", "method": {"name": "harmonic phonons by finite displacements in r²SCAN+rVV10", "program": "Our DFT code for the forces and phonopy 4.13 for the dynamical matrices, with our own scripts for the force constants, their interpolation and the sums", "known_error": "In our tests of r²SCAN, 11 of 136 crystals with a measured structure had an imaginary mode, and in 7 crystals whose lowest mode was at 20i to 73i cm⁻¹, VASP's lay within 9 cm⁻¹ of it. Those tests had phonopy's usual interpolation, and not this one, which hasn't been tested against measurement. It's least sure for the softest sound waves, which it can make too stiff or too soft, above all in layers, chains or molecules."}, "notes": ["The force constants are from frozen waves at 6 distinct wavevectors, on a superlattice that is at least 9 Å across.", "The LO–TO splitting is from Born charges and ε∞ found by perturbation theory in our DFT code with r²SCAN.", "The optical frequencies at Γ are without the shift of the longitudinal modes.", "The zone's boundary is listed only where a wave doubles the cell.", "A negative frequency is an imaginary one.", "Wavevectors q are in the reciprocal axes of the conventional cell.", "The values leave out spin–orbit coupling.", "The remaining notes are on the crystal's structure and ground state.", "The gap of a halide in r²SCAN+rVV10 is typically 25 to 35% too narrow, by our tests."], "caution": "Some of these results are doubtful; see the notes after them.", "values": {"has_imaginary_modes": true, "most_imaginary_frequency_cm-1": -38, "most_imaginary_at": "q = (1/2, 1/2, 1/2)", "highest_frequency_cm-1": 656, "optical_frequencies_at_gamma_cm-1": [-25, -8, 99, 107, 119, 136, 138, 147, 158, 173, 183, 228, 242, 251, 269, 276, 285, 314, 320, 332, 335, 351, 353, 371, 373, 390, 395, 450, 517, 570], "highest_longitudinal_frequency_at_gamma_cm-1": 656, "frequencies_at_zone_boundary_cm-1": {"q = (1/2, 1/2, 1/2)": [-38, 37, 57, 64, 82, 91, 114, 121, 135, 146, 151, 170, 175, 226, 239, 241, 247, 252, 262, 287, 298, 342, 345, 363, 364, 369, 383, 391, 396, 466, 479, 524, 587], "q = (1, 0, 1/2)": [-32, -28, 21, 62, 74, 89, 91, 110, 122, 133, 150, 169, 185, 217, 227, 248, 253, 267, 269, 274, 287, 334, 336, 350, 353, 371, 387, 389, 429, 463, 468, 547, 570], "q = (1, 0, 0)": [-30, -21, -18, 72, 73, 88, 96, 125, 130, 142, 150, 167, 168, 176, 222, 234, 235, 248, 266, 304, 314, 316, 325, 339, 350, 362, 398, 398, 402, 437, 439, 555, 578], "q = (0, 0, 1/2)": [-11, 33, 38, 72, 93, 96, 111, 114, 119, 152, 163, 167, 174, 180, 221, 234, 235, 271, 276, 276, 305, 317, 321, 334, 361, 378, 389, 394, 424, 452, 499, 545, 578], "q = (1/2, 1/2, 0)": [14, 22, 44, 64, 72, 90, 106, 117, 142, 149, 149, 159, 189, 213, 222, 231, 239, 272, 279, 299, 320, 321, 347, 353, 357, 373, 376, 386, 388, 430, 453, 526, 593]}, "dispersion_cm-1": {"(ζ, 0, 0)": {"ζ = 0": [-25, -8, 0, 0, 0, 99, 107, 119, 136, 138, 147, 158, 183, 213, 228, 242, 251, 269, 285, 290, 314, 320, 332, 344, 351, 367, 371, 390, 395, 443, 451, 517, 628], "ζ = 1/2*": [-47, 12, 41, 48, 69, 90, 107, 111, 123, 137, 150, 155, 188, 214, 227, 229, 236, 246, 284, 310, 313, 319, 323, 342, 352, 361, 386, 387, 407, 437, 446, 530, 611], "ζ = 1": [-30, -21, -18, 72, 73, 88, 96, 125, 130, 142, 150, 167, 168, 176, 222, 234, 235, 248, 266, 304, 314, 316, 325, 339, 350, 362, 398, 398, 402, 437, 439, 555, 578]}, "(0, ζ, 0)": {"ζ = 0": [-25, 0, 0, 0, 50, 99, 107, 131, 136, 147, 158, 173, 183, 185, 228, 242, 251, 269, 276, 304, 314, 320, 335, 351, 353, 371, 373, 390, 395, 450, 476, 517, 570], "ζ = 1/2*": [-20, 11, 29, 54, 70, 97, 109, 122, 143, 149, 163, 168, 173, 192, 228, 241, 246, 250, 275, 305, 318, 327, 338, 354, 357, 372, 379, 387, 395, 422, 466, 534, 576], "ζ = 1": [-30, -21, -18, 72, 73, 88, 96, 125, 130, 142, 150, 167, 168, 176, 222, 234, 235, 248, 266, 304, 314, 316, 325, 339, 350, 362, 398, 398, 402, 437, 439, 555, 578]}, "(0, 0, ζ)": {"ζ = 0": [-25, -8, 0, 0, 0, 99, 107, 119, 136, 138, 149, 158, 183, 190, 228, 242, 251, 269, 282, 285, 315, 320, 332, 337, 351, 360, 371, 390, 395, 414, 517, 542, 581], "ζ = 1/24*": [-25, -3, 8, 10, 12, 100, 106, 119, 135, 137, 149, 159, 182, 190, 227, 242, 251, 266, 282, 287, 312, 324, 331, 337, 351, 360, 371, 390, 395, 415, 516, 542, 581], "ζ = 1/4*": [-12, 22, 49, 52, 72, 84, 110, 117, 123, 138, 148, 169, 174, 204, 227, 232, 237, 264, 281, 291, 310, 317, 328, 344, 354, 362, 385, 390, 409, 432, 509, 544, 579], "ζ = 1/2": [-11, 33, 38, 72, 93, 96, 111, 114, 119, 152, 163, 167, 174, 180, 221, 234, 235, 271, 276, 276, 305, 317, 321, 334, 361, 378, 389, 394, 424, 452, 499, 545, 578]}}, "density_of_states": {"bin_width_cm-1": 40, "percent_of_modes": [4, 7, 10, 9, 7, 8, 9, 6, 10, 11, 4, 3, 1, 3, 3, 0, 0], "percent_imaginary": 2.6}, "mean_frequency_cm-1": null, "zero_point_energy_meV_per_atom": null, "vibrational_entropy_J_per_K_mol_atoms": null, "isochoric_heat_capacity_J_per_K_mol_atoms": null}, "structure": {"cell": {"a": 9.532, "b": 7.482, "c": 4.726, "beta": 108.58}, "sites": [["Mg", "2a", 0, 0, 0], ["Sb", "4i", 0.3019, 0, 0.5841], ["F", "4i", 0.1209, 0, 0.7491], ["F", "4i", 0.3842, 0, 0.2379], ["F", "8j", 0.1495, 0.1682, 0.2886]], "relaxed_in": "r²SCAN+rVV10", "starting_structure": "a calculated one from the Alexandria database"}, "ground_state": {"method": "r²SCAN+rVV10", "program": "our DFT code", "energy_above_hull_meV_per_atom": 90, "magnetic_order": "none"}, "notes_on_the_results": {"notes": ["For the interpolation, each force constant, apart from the dipoles' part, which is summed by Ewald's method, is shared among its pair's periodic images, with weights that fall as the seventh power of their distance, and the shares are then adjusted to meet Born and Huang's conditions of rotational invariance and zero stress. That leaves the modes at the superlattice's own wavevectors as they were calculated.", "There are imaginary modes at 5 of the 6 wavevectors that were calculated. The lowest calculated mode is 38i cm⁻¹ at q = (1/2, 1/2, 1/2). It has 99% of its kinetic energy on F. F moves furthest. So the crystal would distort at 0 K, unless zero-point motion prevents it. Heat can make such a structure stable, which harmonic phonons can't show.", "The sums over the modes don't count as values, since they need every mode to be real. With every imaginary mode, which is 2.6% of all, taken as a real one of the same size, the sums over the zone give a mean frequency of 252 cm⁻¹, a zero-point energy of 46.8 meV per atom, and at 298 K an entropy of 28.6 and a heat capacity of 21.5 J/(K·mol of atoms). The lowest gap in the spectrum runs from 555 to 569 cm⁻¹.", "The dispersion's lines are in the reciprocal axes of the conventional cell, and run from Γ up to the wave that doubles the primitive cell. A point with * is interpolated, which is least sure for the lowest branches, and can make a real mode imaginary, or an imaginary one real. At ζ = 0 the longitudinal modes have their shift for that direction. On a superlattice under 10 Å across, a low mode with * can be off by half or more, as one was in our test of HfVGe. A mode with * that lies below the lowest calculated one may be the interpolation's own error."]}, "run_times": {"this_property": ["Our DFT code, r²SCAN+rVV10 single point, 23 runs (11 atoms, 64 k-points): 15 to 31 s each on 4 vCPUs (Intel Xeon), summing to 9.0 min.", "Our DFT code, r²SCAN+rVV10 single point, 69 runs (22 atoms, 32 k-points): 5 to 18 s each on 16 vCPUs, summing to 11 min.", "Our DFT code, r²SCAN DFPT permittivity and Born charges with their ground state (11 atoms, 60 k-points, further k-points of its own for the field's response): 9 s on 16 vCPUs (Intel Xeon).", "phonopy, phonon spectrum and thermal properties from given force constants (11 atoms): 3 s on 4 vCPUs (AMD EPYC).", "phonopy, phonon spectrum and thermal properties from given force constants (11 atoms): 14 s on 1 vCPU (Intel Xeon).", "phonopy, phonon density of states from given force constants (11 atoms): 5 s on 1 vCPU (Intel Xeon).", "phonopy, phonon dispersion from given force constants (11 atoms): 1 s on 1 vCPU (Intel Xeon).", "Together these used 3.6 vCPU-hours."]}}